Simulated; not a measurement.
{"formula": "NaScNp2O8", "space_group": "Cmmm", "property": "magnetic ground state among collinear orders", "method": {"name": "r²SCAN", "program": "dft", "known_error": "On compounds of Ce, Yb and the actinides in our tests, it told rightly whether a magnet has a net moment or is an antiferromagnet in 29 of 41, and gave moments to 30 of 43 that have no magnetic order."}, "notes": ["The moments are spins alone, and a site's is that within a sphere whose radius is about 0.4 of its atom's shortest bond.", "A label such as O3 counts that element's sites, in the structure's order.", "The values with spin–orbit coupling rest on a further run, with no atom moved and the spins started along c. All the others leave it out. A small change in an actinide's spin doesn't show that the coupling matters little.", "A partly filled 5f shell has several states in r²SCAN, and a calculation can end in one that is up to 0.1 eV per atom above the lowest, with another gap and another ranking of the magnetic orders.", "The moments on neptunium are the spins alone, without the orbital moment, which opposes the spin and is usually as large or larger. The real moments on neptunium, and their order, may be quite different, or they may vanish.", "r²SCAN puts the filled 5f levels of neptunium too high and the empty ones too low, so the real gap may be much wider than r²SCAN's, as it was by 1.5 to 2 eV in our tests of three dioxides.", "With spin–orbit coupling a gap in r²SCAN is usually too narrow, so it needn't be nearer the real one than the gap without."], "caution": "Some of these results are doubtful; see the notes after them.", "values": {"magnetic_order": "antiferromagnetic", "kind_of_order_is_decided_in_this_method": true, "net_moment_μB_per_formula_unit": 0.0, "site_moments_μB": {"Np": [0.94, -0.94], "O3": [0.04, -0.04]}, "with_spin_orbit": {"sizes_of_spin_moments_μB": {"Np": 0.86}}, "without_it_on_the_same_k_points": {"sizes_of_spin_moments_μB": {"Np": 0.94}}, "list_of_orders": [{"order": "the ground state's order (spins opposed in all of the Np–Np pairs at 3.46 Å, half at 4.81 Å, all at 6.66 Å, none at 6.92 Å and all at 6.94 Å)", "energy_meV_per_magnetic_atom": -6.3}, {"order": "spins opposed in all of the Np–Np pairs at 3.46 Å, half at 4.81 Å, all at 6.66 Å, none at 6.92 Å and none at 6.94 Å", "energy_meV_per_magnetic_atom": -6.2}, {"order": "spins opposed in all of the Np–Np pairs at 3.46 Å, none at 4.81 Å, none at 6.66 Å, none at 6.92 Å and none at 6.94 Å", "energy_meV_per_magnetic_atom": -6.1}, {"order": "spins opposed in all of the Np–Np pairs at 3.46 Å, half at 4.81 Å, none at 6.66 Å, none at 6.92 Å and all at 6.94 Å", "energy_meV_per_magnetic_atom": -6.0}, {"order": "parallel spins", "energy_meV_per_magnetic_atom": 0}]}, "structure": {"cell": {"a": 6.664, "b": 6.936, "c": 6.916}, "sites": [["Na", "2a", 0, 0, 0], ["Sc", "2d", 0, 0, 0.5], ["Np", "4l", 0, 0.5, 0.2495], ["O", "4i", 0, 0.3233, 0], ["O", "4j", 0, 0.3053, 0.5], ["O", "8o", 0.2117, 0, 0.268]], "relaxed_in": "r²SCAN", "starting_structure": "a calculated one from the Alexandria database"}, "ground_state": {"method": "r²SCAN", "program": "dft", "energy_above_hull_meV_per_atom": 42}, "notes_on_the_results": {"notes": ["By their coarse meshes of k-points, the list's energies can be several meV off.", "Spins are opposed in all of the Np–Np pairs at 3.46 Å and in half at 4.81 Å. The spins form alternating (112) layers, 2.8 Å apart.", "This is the lowest state found from 15 collinear starts. The list's distances and energies, per Np, are from rougher runs with fewer k-points, on the structure relaxed from parallel spins. With the full k-points, and relaxed only where that promised a gain, this state lies 6.3 meV per Np below parallel spins. Relaxing this order promised next to no gain, so its structure is the one to which the parallel start relaxed. The list leaves out further states, from −5.9 up."]}}